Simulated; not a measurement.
{"formula": "Sr5IrSnN2", "space_group": "P4/mmm", "property": "altermagnetism and spin splitting", "method": {"name": "r²SCAN+rVV10", "program": "dft", "known_error": "Its classing of a given order agreed with a second analysis for all 137 antiferromagnets in our tests, so it is as sure as the calculated order and structure."}, "notes": ["These values belong to the calculated collinear order, which may well not be the real one, and another order would have others.", "The values leave out spin–orbit coupling.", "The remaining notes are on the crystal's structure and ground state.", "The magnetic orders were compared without spin–orbit coupling, which is strong on Ir, and can change which is lowest.", "r²SCAN+rVV10 can give a metal moments that are too large, or that the real one lacks, and can choose the wrong order."], "values": {"is_altermagnet": false, "largest_spin_moment_within_a_sphere_μB": 0.66}, "structure": {"cell": {"a": 5.279, "c": 8.908}, "sites": [["Sr", "1a", 0, 0, 0], ["Sr", "4i", 0, 0.5, 0.2838], ["Ir", "1b", 0, 0, 0.5], ["Sn", "1c", 0.5, 0.5, 0], ["N", "2g", 0, 0, 0.2838]], "relaxed_in": "r²SCAN+rVV10", "starting_structure": "a calculated one from the Alexandria database"}, "ground_state": {"method": "r²SCAN+rVV10", "program": "dft", "energy_above_hull_meV_per_atom": 15, "magnetic_order": "antiferromagnetic"}, "notes_on_the_results": {"notes": ["In the calculated order, spins are parallel out to 7.47 Å, and opposed in all of the Ir–Ir pairs at 8.91 Å and in all at 10.35 Å. The real crystal's pattern can be another.", "It isn't an altermagnet, since a translation takes one spin's atoms to the other's, which makes the two spins' bands the same at every k-point. None of the orders that were searched is one."]}}